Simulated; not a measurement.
{"fragment": "OH", "formula": "HO", "face": "NiAl(100)", "about": "Part of a network of reactions for the thermal atomic layer deposition of NiAl on itself. The slab was cut from the crystal at rev-vdW-DF2's lattice (a = 2.881 Å), and is 8.6 Å thick, with its lowest 57% of atoms held and Al outermost. In rev-vdW-DF2 its surface energy is 26% above that of the lowest face that was tried, (110), at chemical potentials midway between those of the film's equilibria with its two neighbouring solids. In rev-vdW-DF2's tests of this slab with Cl, CO and an adatom, a finer k-mesh than the energies' moved an energy of adsorption by up to 0.02 eV (1.4%), a wider cell (where the site was the same) by 0.007 eV (0.4%), and more held layers by 0.03 eV (1.9%), where the percentages are of those energies' mean size.", "method": "Plane-wave PAW DFT. rev-vdW-DF2 made the structures and vibrations, from starts that learned potentials proposed, and r²SCAN+rVV10, optB88-vdW and RPBE are single points on those structures. optB88-vdW is close kin to rev-vdW-DF2, so their agreement shows little, and RPBE has no dispersion, so it binds large fragments too weakly. A star marks what is adsorbed. Each fragment is alone in its cell on a clean face, where a film that grows is crowded and rough. Energies are electronic, with no zero-point energy unless they say so. The slab is Al48Ni36, with its lowest 48 atoms held, in a cell of 1.00 nm² by 25 Å, with a dipole correction. Its k-mesh is 2×2 shifted for structures and 3×3 shifted for energies, which are extrapolated from a Gaussian smearing of 0.2 eV. Each energy had a search for lower electronic states. rev-vdW-DF2's also tested for a magnet, and the other methods have spin only where it found one. Free molecules and solids were relaxed in rev-vdW-DF2 too, in cells and meshes of their own, and each method has one cutoff for them and the slab. Atoms count as bonded within 1.22 times the sum of their covalent radii plus 0.1 Å, and hollows of different stacking aren't told apart. Wavenumbers are with the slab held still, so by the reduced mass the stretch of a bond to one of its atoms is too low, by up to about half where that atom is much the lighter.", "search": "The learned potential PET-MAD relaxed 32 starts, which were made by docking it at random sites. It then tried 16 changes to the lowest. Another learned potential relaxed 48 more starts. DFT relaxed 2 of the proposed structures.", "known_errors": ["Against 9 binding energies of H, O and small molecules on Ru, Rh and Ir, derived from measurements, the mean absolute error was 0.33 eV (29% of the mean size) in rev-vdW-DF2, 0.49 (43%) in r²SCAN+rVV10, 0.33 (29%) in optB88-vdW and 0.29 (25%) in RPBE. In rev-vdW-DF2, all of them were too strong. RPBE's error is mostly that of NH₃ and two alkanes, which it binds too weakly or not at all. In rev-vdW-DF2, 7 differences between them of over 0.2 eV (0.61 on average) were 25% off, and 100% had the right sign. So rev-vdW-DF2 missed our pass mark (0.2 eV and 25%, with differences under 50% off and 85% right in sign). Trends between faces are barely tested. No measured case had a halogen, a precursor or a large ligand, or was on Mo or a compound.", "A random 75 early fragments were searched again, about three times as hard and from another seed. In rev-vdW-DF2 that found a state over 0.1 eV lower (3% of a mean formation energy) in 6 of them, by at most 0.8 eV. The larger ones among them had had about 50 to 65 starts on PET-MAD, where later ones have 112."], "formation_energy_eV": {"reaction": "H2O(g) → OH* + 0.5 H2(g)", "rev-vdW-DF2": -1.89, "r²SCAN+rVV10": -2.04, "optB88-vdW": -1.99, "RPBE": -1.51, "range": "0.53 eV, 29% of their mean size (0.15 eV without RPBE)", "signs": "agree"}, "in_rev-vdW-DF2": {"bonded": "O to 2 Al", "bonds_to_the_slab_Å": {"O1–Al(s)": [1.93, 1.93]}, "own_bonds_Å": {"O1–H2": 0.98}, "bader_charge_e": -0.96, "bader_charges_e": {"O1": -1.5, "H2": 0.54}, "work_function_eV": {"clean": 4.22, "with_it": 4.05}, "largest_move_of_a_slab_atom_Å": 0.14, "wavenumbers_cm-1": "177 285 420 536 856 3506", "poses_and_their_eV_above_it_on_the_structures_mesh": [["O to 2 Al", 0.0], ["O to 1 Al", 0.36]], "structure_Å": "O1 0.00 0.00 1.42; H2 0.68 -0.45 1.97; Al(s) -0.75 -1.12 0.04; Al(s) 0.74 1.13 0.04"}, "run_times": ["a search for a fragment's poses with the learned potential PET-MAD (86 atoms): 81 s on 16 vCPUs (AMD EPYC).", "relaxations with a learned potential, and not DFT (86 atoms): 4 s on one shared H100.", "rev-vdW-DF2 relaxation of a slab, 3 runs (84 to 86 atoms): 53 to 57 s each on 16 vCPUs (Intel Xeon).", "rev-vdW-DF2 single point on a slab, with a search for lower electronic states, 3 runs (84 to 86 atoms): 25 to 516 s each on 16 vCPUs (AMD EPYC, Intel Xeon).", "r²SCAN+rVV10 single point on a slab, with a search for lower electronic states, 2 runs (84 to 86 atoms): 130 to 214 s each on 16 vCPUs (AMD EPYC, Intel Xeon).", "optB88-vdW single point on a slab, with a search for lower electronic states, 2 runs (84 to 86 atoms): 37 to 75 s each on 16 vCPUs (AMD EPYC, Intel Xeon).", "RPBE single point on a slab, with a search for lower electronic states, 2 runs (84 to 86 atoms): 24 to 58 s each on 16 vCPUs (AMD EPYC, Intel Xeon).", "rev-vdW-DF2 force constants of an adsorbate by finite differences in the DFT code (86 atoms): 147 s on 16 vCPUs (AMD EPYC)."]}